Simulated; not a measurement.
{"formula": "Al2SiO4F2", "space_group": "Pnma", "property": "Seebeck coefficient against doping and temperature", "of": {"carriers": "electrons"}, "method": {"name": "Boltzmann equation at a constant relaxation time, on HSE06's bands with spin–orbit coupling, as our own script fitted them to its levels and r²SCAN's", "program": "The DFT code and BoltzTraP2 26.3.1", "known_error": "In our only tests with gaps over 1 eV in r²SCAN, on three oxides and TiCoSb, whose gaps reach 2.2 eV, it fell short of all 14 measured coefficients, typically by a third. Our checks add no k-points between the lines that a note describes, so a value can occasionally be off by several times what they show, above all where many bands cross near an edge, as in a supercell."}, "notes": ["Each mass is that of one parabolic band with as many electrons and the same conductivity or Seebeck coefficient.", "The values without an axis are for grains of all orientations side by side.", "While one sign of carrier conducts, the coefficient depends on how the relaxation time changes with energy, and not on its length. The second set of values has scattering in proportion to the density of states, which in doped crystals missed measurements by more, nearly always falling short, and sometimes had the wrong sign.", "The highest power factor is sought among the dopings of 10¹⁷ to 10²¹ per cm³ that give the coefficient the carriers' own sign, and leave the Fermi level within 0.5 eV of the gap.", "Doping only moves the Fermi level in the static crystal's bands, which is crude at 10²¹ per cm³. Phonon drag and polarons are left out, and whether the crystal can be so doped or so heated isn't calculated.", "The remaining notes are on the crystal's structure and ground state.", "The gap in r²SCAN is typically 20 to 30% too narrow, by our tests."], "structure": {"cell": {"a": 8.796, "b": 8.392, "c": 4.652}, "sites": [["Al", "8d", 0.1306, 0.0829, 0.0966], ["Si", "4c", 0.4402, 0.25, 0.8976], ["O", "4c", 0.0317, 0.25, 0.296], ["O", "4c", 0.2559, 0.25, 0.9578], ["O", "8d", 0.0108, 0.5922, 0.2107], ["F", "8d", 0.2476, 0.5569, 0.9023]], "relaxed_in": "r²SCAN", "starting_structure": "a measured one from the Crystallography Open Database"}, "values": {"net_doping_per_cm3": [1e+18, 1e+19, 1e+20, 1e+21], "seebeck_coefficient_microvolt_per_K": {"300 K": [-391, -201, -62, null], "600 K": [-480, -285, -114, null], "900 K": [-533, -337, -155, null]}, "seebeck_coefficient_with_scattering_by_density_of_states_microvolt_per_K": {"300 K": [-347, -162, -40, null], "600 K": [-434, -241, -81, null], "900 K": [-486, -290, -114, null]}, "seebeck_coefficient_by_axis_microvolt_per_K": {"a": {"300 K": [-391, null, -62, null], "600 K": [null, null, -114, null], "900 K": [-533, -337, -155, null]}, "b": {"300 K": [null, null, -62, null], "600 K": [-480, -285, -114, null], "900 K": [-533, -337, -154, null]}, "c": {"300 K": [-391, -201, -62, null], "600 K": [-480, -285, -114, null], "900 K": [-533, -337, -155, null]}}, "conductivity_over_relaxation_time_1e18_per_ohm_m_s": {"300 K": [0.062, 0.62, 6.0, null], "600 K": [0.061, 0.61, 5.9, null], "900 K": [0.06, 0.6, 5.8, null]}, "conductivity_over_relaxation_time_by_axis_1e18_per_ohm_m_s": {"a": {"300 K": [0.061, null, 5.9, null], "600 K": [null, null, 5.9, null], "900 K": [0.059, 0.59, 5.8, null]}, "b": {"300 K": [null, null, 6.0, null], "600 K": [0.062, 0.61, 6.0, null], "900 K": [0.06, 0.6, 5.9, null]}, "c": {"300 K": [0.062, 0.62, 6.0, null], "600 K": [0.061, 0.61, 5.9, null], "900 K": [0.06, 0.59, 5.8, null]}}, "fermi_level_above_the_conduction_band_bottom_eV": {"300 K": [-0.05, 0.02, 0.17, null], "600 K": [-0.16, -0.03, 0.16, null], "900 K": [-0.29, -0.1, 0.13, null]}, "conductivity_mass_in_electron_masses": {"300 K": [0.45, 0.46, 0.47, null], "600 K": [0.46, 0.46, 0.48, null], "900 K": [0.47, 0.47, 0.48, null]}, "seebeck_mass_in_electron_masses": {"300 K": [0.45, 0.45, 0.45, null], "600 K": [0.45, 0.45, 0.46, null], "900 K": [0.45, 0.45, 0.46, null]}, "highest_power_factor_over_relaxation_time_1e10_W_per_m_K2_s": {"300 K": 2.8, "600 K": 7.8, "900 K": 14}, "doping_at_that_power_factor_per_cm3": {"300 K": 3e+19, "600 K": 8e+19, "900 K": 1e+20}, "seebeck_coefficient_at_that_power_factor_microvolt_per_K": {"300 K": -132, "600 K": -131, "900 K": -134}, "gap_of_these_bands_eV": 8.08}, "ground_state": {"method": "r²SCAN", "program": "dft", "energy_above_hull_meV_per_atom": 0, "magnetic_order": "none"}, "notes_on_the_results": {"notes": ["The bands are r²SCAN's, corrected by a fit to HSE06's own levels at 38 k-points. Near the edges the fit misses a point that is left out of it by about 2 meV, on average.", "The bands have a gap of 8.08 eV, against a gap of 6.93 eV in r²SCAN with spin–orbit coupling.", "Within 0.3 eV of their bottom, the conduction bands have minima at Γ (one valley).", "The sums count the calculated bands' states within 1.2 eV of the band edges, with BoltzTraP2's limit on the Fermi function's argument (fd._FD_XMAX) set to 60. For the second set, our script finds the mean squared velocity at each energy in bins of 0.005 meV, on up to eight randomly shifted k-meshes.", "BoltzTraP2 interpolated the bands from 274 k-points that symmetry leaves distinct, and misses further points near the edges by about 1 meV. The crystal's lattice planes lie up to 8.8 Å apart, so each k-point near a band edge was put on a line of 12 across the zone, at right angles to those planes. As a check, the sums were repeated with lines of half as many, and with a Fourier series that is smoother from one line to the next, each time with other random shifts. That changes the given tables of Seebeck coefficients and conductivities by 5% or less, with a coefficient's size taken as at least 86 μV/K and at most 500. Any that it changes by over 5%, or doesn't give, is null, as is an axis's coefficient wherever its conductivity is. So is any mass or power factor that rests on one, or itself changes by over 10%, or whose best doping isn't settled.", "A Seebeck coefficient is also null where the Fermi level would lie over 0.5 eV beyond the gap, which wasn't calculated."]}, "run_times": {"this_property": ["r²SCAN+SOC single point with band energies, 7 runs (36 atoms, 45 k-points): from 20 s (bands at 8 k-points) to 4.4 min (bands at 58 k-points) on 16 vCPUs, summing to 11 min.", "Gaussian-process model of a hybrid's correction to the bands, 3 runs: 2 s each on 4 vCPUs (AMD EPYC), summing to 6 s.", "HSE06+SOC single point with band energies, 3 runs (36 atoms, 12 k-points, light settings): from 2.0 min to 4.0 min (both of those: bands at 9 k-points) on 32 vCPUs (AMD EPYC), summing to 9.2 min.", "BoltzTraP2, band interpolation and Boltzmann transport, 3 runs (36 atoms, 14 bands): from 31 s (274 irreducible k-points) to 33 s (190 irreducible k-points) on 4 vCPUs (Intel Xeon), summing to 97 s.", "BoltzTraP2, band interpolation and search for valleys (36 atoms, 14 bands, 107 irreducible k-points): 2 s on 4 vCPUs (Intel Xeon).", "Together these used 8.1 vCPU-hours."]}}